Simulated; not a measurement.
{"formula": "BaCuIn3", "space_group": "I4mm", "property": "electron–phonon coupling and superconductivity", "method": {"name": "Harmonic phonons and their coupling to the electrons by linear response in r²SCAN, without spin–orbit coupling, and then the isotropic Eliashberg equations, with an assumed μ* of 0.13, the conventional value (arXiv:cond-mat/9604124), which we take at the phonons' root mean square energy", "program": "dft", "known_error": "In our tests on 39 superconductors it gave 0.3 to 5.5 times the measured transition temperature, and typically 1.3 times, on 20 its λ was typically 1.5 times the value inferred from experiment, and a few metals that hardly superconduct, or don't, got transitions of up to 12 K."}, "notes": ["The mesh of phonons stands for a supercell 12 Å wide. The electrons' smearing of 0.4 eV, with which the phonons were calculated, can hide a weak charge-density wave. For the sums over the Fermi surface, the phonons and their coupling were interpolated onto a much denser mesh.", "A transition temperature of zero means that none was found down to 0.1 K.", "Our own script gets the gap at 0 K, which is Δ and not 2Δ, from the isotropic transition by Mitrović's fit, the coherence length from that gap, and the penetration depth from λ and the plasma energy, as means over directions for a crystal without defects."], "caution": "Some of these results are doubtful; see the notes after them.", "values": {"electron_phonon_coupling_lambda": 0.39, "lambda_by_the_element_that_moves": {"Ba": 0.09, "Cu": 0.06, "In": 0.25}, "three_lowest_branches_share_of_lambda_percent": 31, "most_strongly_coupled_share_of_the_zone_that_gives_half_of_lambda_percent": 45, "superconducting_temperature_K": 0.13, "superconducting_temperature_at_other_mu_star_K": {"0.10": 0.33, "0.16": 0}, "superconducting_temperature_anisotropic_K": 0.13, "superconducting_temperature_by_mcmillans_formula_K": 0.15, "superconducting_temperature_by_allen_and_dynes_formula_K": 0.15, "superconducting_gap_meV": 0.02, "london_penetration_depth_nm": 43, "coherence_length_nm": 6600, "sommerfeld_coefficient_with_phonon_enhancement_mJ_per_K2_per_mol_of_formula_units": 6.4, "states_of_both_spins_at_fermi_level_per_eV_per_atom": 0.39, "plasma_energy_eV": 5.4, "root_mean_square_fermi_speed_1e6_m_per_s": 0.87, "coupling_weighted_logarithmic_mean_phonon_energy_meV": 9.5, "coupling_weighted_root_mean_square_phonon_energy_meV": 11, "lambda_times_mean_square_phonon_energy_meV2": 48, "phonon_energy_below_which_half_of_lambda_lies_meV": 9.9, "highest_phonon_energy_meV": 21}, "structure": {"cell": {"a": 4.729, "c": 11.813}, "sites": [["Ba", "2a", 0, 0, 0], ["Cu", "2a", 0, 0, 0.375], ["In", "2a", 0, 0, 0.6002], ["In", "4b", 0, 0.5, 0.262]], "relaxed_in": "r²SCAN", "starting_structure": "a calculated one, made by putting other elements into a structure from the Materials Project or the Crystallography Open Database and relaxing it with the learned potential PET-OMat"}, "ground_state": {"method": "r²SCAN", "program": "dft", "energy_above_hull_meV_per_atom": 36, "magnetic_order": "none"}, "notes_on_the_results": {"notes": ["The anisotropic transition temperature is from equations that let the gap vary over the Fermi surface, and follow the density of states away from the Fermi level. At a quarter of that temperature, the middle 90% of the states at the Fermi level have gaps of 0.018 to 0.021 meV, a spread of 18% of their mean. With a transition under 1 K, that spread is unsure, and isn't among the values.", "With an eighth of the points on the mesh for the Fermi surface, λ comes out within 1%, and the transition within 0.1 K. The full mesh's density of states is within 3% of the converged one. The phonons' own mesh wasn't refined. The phonons were calculated directly at none of the wavevectors that would double the primitive cell, so an instability there could be missed."]}, "run_times": {"this_property": ["r²SCAN single point, 2 runs (5 atoms): 6 s (75 k-points) and 22 s (864 k-points) on 4 vCPUs (Intel Xeon).", "r²SCAN relaxation (5 atoms, 288 k-points, 5 steps): 25 s on 4 vCPUs (Intel Xeon).", "r²SCAN DFPT electron–phonon coupling with its ground state, Boltzmann resistivity and Eliashberg equations (5 atoms, 243 k-points, 9-point q-mesh, 9,000-point fine k- and q-mesh): 38 min on 16 vCPUs (Intel Xeon).", "Together these used 10 vCPU-hours."]}}